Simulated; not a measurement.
{"formula": "Zn2(SeO4)(TeO3)", "space_group": "P2_1", "property": "Pockels effect", "method": {"name": "r²SCAN perturbation theory for χ⁽²⁾, the Raman tensors, the Born charges and the vibrations at Γ, in a clamped cell at 0 K and at low optical frequency", "program": "The DFT code, with our own scripts for combining those by Veithen, Gonze and Ghosez's formula", "known_error": "In our tests on ten bulk crystals with gaps over 1.5 eV in r²SCAN, a main entry was typically 16% from the measured one and 0.6 to 1.3 times it, but three or four times off against films of AlN and GaN, and other entries were rougher."}, "notes": ["r is in Voigt's notation, with x along a, y along b and z normal to both. Symmetry gives the entries that aren't listed, and all change sign in the inverted crystal.", "Each largest value is over all polarisations of the light and directions of the field. The field's sense, which isn't given, is the one that makes r positive, and its parts' signs follow that.", "A field E changes the refractive index n by −n³rE/2.", "The electrons' and the ions' parts are given for the six largest entries only.", "r²SCAN can make the gap of an oxide of Zn far too narrow and the electrons' response too large, as in our tests it made ZnO's d₃₃ three times what Zu et al. (arXiv:2304.14532) measured.", "The values leave out spin–orbit coupling.", "The remaining notes are on the crystal's structure and ground state.", "The gap in r²SCAN is typically 20 to 30% too narrow, by our tests."], "values": {"largest_r_pm_per_V": 3.99, "largest_n3r_pm_per_V": 27.6, "largest_n3r_over_the_permittivity_along_the_field_pm_per_V": 2.49, "of_the_largest_r": {"light_polarised": "at θ = 17° from z and φ = 0° from x", "field": "along b", "electrons_part_pm_per_V": 0.42, "ions_part_pm_per_V": 3.57, "clamped_permittivity_along_the_field": 11.1, "vibrations_that_give_most": [{"frequency_cm-1": 51, "part_pm_per_V": 2.39, "kinetic_energy": "34% on Zn, 26% on O, 22% on Te and 19% on Se"}]}, "r_pm_per_V": {"r32": 3.69, "r22": -3.18, "r43": 1.66, "r61": -1.15, "r41": 0.99, "r52": 0.98, "r12": 0.78, "r63": -0.04}, "electrons_parts_pm_per_V": {"r32": 0.42, "r22": 0.28, "r43": 0.44, "r61": -0.09, "r41": 0.11, "r52": 0.09}, "ions_parts_pm_per_V": {"r32": 3.28, "r22": -3.46, "r43": 1.22, "r61": -1.05, "r41": 0.88, "r52": 0.9}, "refractive_indices_for_light_polarised": {"along b": 1.841, "at θ = 47° from z and φ = 180° from x": 1.851, "at θ = 43° from z and φ = 0° from x": 1.915}}, "structure": {"cell": {"a": 5.189, "b": 8.184, "c": 7.206, "beta": 101.9}, "sites": [["Zn", "2a", 0.0084, 0, 0.2441], ["Zn", "2a", 0.4587, 0.1928, 0.0202], ["Te", "2a", 0.0083, 0.9157, 0.8284], ["Se", "2a", 0.4568, 0.2977, 0.5766], ["O", "2a", 0.1806, 0.7109, 0.8498], ["O", "2a", 0.2142, 0.3762, 1.0005], ["O", "2a", 0.2378, 0.8493, 0.4312], ["O", "2a", 0.2478, 1.0015, 0.0438], ["O", "2a", 0.2902, 0.4601, 0.616], ["O", "2a", 0.31, 0.2241, 0.3665], ["O", "2a", 0.4605, 0.1536, 0.7381]], "relaxed_in": "r²SCAN", "starting_structure": "a calculated one from the Open Quantum Materials Database"}, "ground_state": {"method": "r²SCAN", "program": "dft", "energy_above_hull_meV_per_atom": 38, "magnetic_order": "none"}, "notes_on_the_results": {"notes": ["The electrons' response keeps r²SCAN's own gap, which is about 4.1 eV on its k-mesh, though a mesh can miss the band edges. The cell is clamped, as above its acoustic resonances, so the part that a piezoelectric strain adds is left out.", "An assumed error of 0.06 eV/Å² in the force constants could change the largest r by about 0.45 pm/V.", "The product n³r is largest for about the same light and field as r.", "The ratio of n³r to the clamped permittivity along the field is largest for about the same light and field as r."]}, "run_times": {"this_property": ["r²SCAN DFPT Raman tensors and χ⁽²⁾ with their ground state (22 atoms, 18 k-points, 36-point k-mesh for the density and further k-points of its own for the field's response): 2.7 min on 16 vCPUs (Intel Xeon).", "r²SCAN DFPT Γ-point phonons, permittivity and Born charges with their ground state (22 atoms, 36 k-points, further k-points of its own for the field's response): 1.8 min on 16 vCPUs (Intel Xeon).", "Together these used 72 vCPU-minutes."]}}